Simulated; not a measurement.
{"series": "Ta through openings in monolayer 1H-TaS₂", "what_changes": "the opening", "about": "These values are gathered from the members' own records, and the series may have further members that aren't given here. A pair of members is compared in the methods that have both. The methods disagree on it if two put it in opposite orders, each by more than any stated margin, and it's otherwise too close to tell if one is within that margin. Signs are counted likewise. A percentage is null where the mean size is within the margin. Agreement between methods doesn't show that they're right.", "quantities": [{"quantity": "the barrier for one neutral atom to pass through, from where it lands on the upper face (0 where it falls into the opening; a low one can hide a deep trap, as it leaves out the energy to get away), in eV", "methods_and_checks": ["Plane-wave PAW DFT in our DFT code, on a neutral, free-standing sheet. r²SCAN+rVV10 (in TaS₂ and NbS₂, rev-vdW-DF2) relaxed the minima and paths, which the learned potential PET-MAD-S 1.6 proposed, and the other functionals are single points at its structures. The barriers are unchecked, as we found no measured one for a metal's passage through a known opening. Against related measurements, mostly on supported sheets or bulk crystals, r²SCAN+rVV10 missed two of our marks. Taking a top under the free atom's energy plus 0.3 eV as passable, it gave 4 of 5 reported outcomes (3 of them inferred with DFT's help), but not the only one that was blocked, Au at bilayer silica. For K on graphene it gave a binding 46% (0.46 eV) stronger, and a height just over 7% lower, than those on graphite, against marks of 25% and 7%. It met our marks on 6 bond lengths in graphene's holes (1.2% off on average; 4 are EXAFS fits of N-doped carbon powders) and on adatoms' sites and magnetism (5 of 6 right, but not Co's site). The search can miss a lower path or minimum. A second one, with other random starts and twice the effort, moved 5 of 58 random cases' barriers by over 0.1 eV: one down by 0.4 eV (53%), and four up by 8 to 14%. Another learned potential led DFT to a barrier over 0.1 eV lower in 2 of 27 (by 4 to 5%), and to such a deeper minimum in 1 of 28 (by 7% of its binding). Cells about twice as large moved 10 barriers by 0.05 eV on average (1.5% of their mean, but 45% of the smallest), and their binding energies by up to 7%, though the cases that depend most on the k-mesh weren't among them. In 4 cases VASP, on the same structures, differed by up to 0.02 eV in the barrier (at most 8%) and up to 0.13 eV in the binding energy (29% of that one)."], "members": [{"member": "O in place of one S of the upper face", "rev-vdW-DF2": 2.53, "r²SCAN+rVV10": 2.58, "RPBE": 2.41}, {"member": "no defect", "rev-vdW-DF2": 2.69, "r²SCAN+rVV10": 2.94, "RPBE": 2.7}, {"member": "one S vacancy in the upper face", "rev-vdW-DF2": 2.04, "r²SCAN+rVV10": 2.07, "RPBE": 2.22}, {"member": "one Ta vacancy", "note": "From above the atom relaxes as far as it does from below, so no barrier was found on the way in. What holds it back is the depth of its minimum. Another drop stopped further out, at a height of 2.2 Å and 5.4 eV higher in rev-vdW-DF2, and the hop in from there wasn't climbed. In rev-vdW-DF2 the opening holds the atom 6.3 eV more tightly than the perfect sheet does, so getting away costs more than passing.", "rev-vdW-DF2": 0.0}]}, {"quantity": "the atom's binding energy in the deepest minimum that was found at the opening with the sheet's atoms in their places, from the free atom (positive where it binds), in eV", "methods_and_checks": ["Plane-wave PAW DFT in our DFT code, on a neutral, free-standing sheet. r²SCAN+rVV10 (in TaS₂ and NbS₂, rev-vdW-DF2) relaxed the minima and paths, which the learned potential PET-MAD-S 1.6 proposed, and the other functionals are single points at its structures. The barriers are unchecked, as we found no measured one for a metal's passage through a known opening. Against related measurements, mostly on supported sheets or bulk crystals, r²SCAN+rVV10 missed two of our marks. Taking a top under the free atom's energy plus 0.3 eV as passable, it gave 4 of 5 reported outcomes (3 of them inferred with DFT's help), but not the only one that was blocked, Au at bilayer silica. For K on graphene it gave a binding 46% (0.46 eV) stronger, and a height just over 7% lower, than those on graphite, against marks of 25% and 7%. It met our marks on 6 bond lengths in graphene's holes (1.2% off on average; 4 are EXAFS fits of N-doped carbon powders) and on adatoms' sites and magnetism (5 of 6 right, but not Co's site). The search can miss a lower path or minimum. A second one, with other random starts and twice the effort, moved 5 of 58 random cases' barriers by over 0.1 eV: one down by 0.4 eV (53%), and four up by 8 to 14%. Another learned potential led DFT to a barrier over 0.1 eV lower in 2 of 27 (by 4 to 5%), and to such a deeper minimum in 1 of 28 (by 7% of its binding). Cells about twice as large moved 10 barriers by 0.05 eV on average (1.5% of their mean, but 45% of the smallest), and their binding energies by up to 7%, though the cases that depend most on the k-mesh weren't among them. In 4 cases VASP, on the same structures, differed by up to 0.02 eV in the barrier (at most 8%) and up to 0.13 eV in the binding energy (29% of that one)."], "members": [{"member": "O in place of one S of the upper face", "rev-vdW-DF2": 7.9, "r²SCAN+rVV10": 7.84, "RPBE": 7.04}, {"member": "no defect", "rev-vdW-DF2": 7.34, "r²SCAN+rVV10": 6.95, "RPBE": 6.38}, {"member": "one S vacancy in the upper face", "rev-vdW-DF2": 6.86, "r²SCAN+rVV10": 6.63, "RPBE": 6.05}, {"member": "one Ta vacancy", "rev-vdW-DF2": 13.68, "r²SCAN+rVV10": 14.23, "RPBE": 12.84}, {"member": "two S vacancies, one in each face and as close as they can be", "rev-vdW-DF2": 7.48, "r²SCAN+rVV10": 7.46, "RPBE": 6.55}], "agreement": {"margin": 0.1, "all methods": {"on_each_member's_sign": {"agree": 5, "disagree": 0}, "on_each_pair's_order": {"agree": 10, "disagree": 0}}, "r²SCAN+rVV10 against rev-vdW-DF2": {"on_each_member's_sign": {"agree": 5, "disagree": 0}, "on_each_pair's_order": {"agree": 10, "disagree": 0}, "mean_difference": -0.03, "mean_absolute_difference_as_percent_of_the_mean_size": 2.9, "mean_absolute_difference_in_changes_between_members_as_percent_of_their_mean_size": 14.7}, "RPBE against rev-vdW-DF2": {"on_each_member's_sign": {"agree": 5, "disagree": 0}, "on_each_pair's_order": {"agree": 10, "disagree": 0}, "mean_difference": -0.88, "mean_absolute_difference_as_percent_of_the_mean_size": 10.2, "mean_absolute_difference_in_changes_between_members_as_percent_of_their_mean_size": 2.7}}}]}